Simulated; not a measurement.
{"material": "amorphous Sn₀.₈B₀.₂O₁.₃₈N₀.₃₅ on GaN", "family": "amorphous insulators on GaN and silicon carbide", "design": {"channel": "GaN", "host": "Sn", "guest": "B", "share": 0.2, "nitrogen": 0.2}, "what": "one periodic stack of amorphous Sn₀.₈B₀.₂O₁.₃₈N₀.₃₅ and GaN(0001), with two interfaces", "formula": "Ga120Sn36B9H18N137O69", "method": "Quenched from the melt with the learned potential PET-MAD, and partly relaxed in r²SCAN with the channel's inner planes held. The barriers use this stack's line-up, HSE06 edges for the channel, and dielectric-dependent PBE0 edges for the vibrating glass. The channel is two mirrored halves, whose backs are capped with hydrogen and face each other across a gap.", "check_against_measurements": {"summary": "Barriers for holes were compared with 18 photoemission values from three groups, mostly of simple oxides on GaN. A change of insulator within one group's values was 0.63 eV off, against 1.03 eV for predicting no change, but among the metal oxides alone it was hardly better than predicting no change. Barriers for electrons failed the same check (1.6 eV off, no better than no change), and oxynitrides, the interface's own dipole and the other properties are unchecked.", "properties": {"barrier for holes": {"bar": "missed, with an error in a change of 0.63 eV, where 0.5 was allowed and predicting no change gives 1.03", "least_change_taken_as_resolved": "0.65 eV"}}, "failed": {"barrier for electrons": "an error in a change of 1.63 eV, against a bar of 0.50 and 1.60 for predicting no change"}}, "caveats": ["By our own rule, a cell is partly crystallised if its cations' strongest Bragg peak is over half a perfect crystal's. Glassy ones have 0.15 to 0.4 of it, and some lie between.", "The hybrid's gaps of these glasses can miss those of real films by about 2 eV either way. Silica's is 9.9 eV against a measured 8.9 (Afanas'ev and Stesmans, 2000), and MgO's barriers on GaN are 2.3 eV for holes and 0.1 for electrons, against a measured 1.2 and 2.8 (Supardan and colleagues, 2019)."], "caution": "Some of these results are doubtful; see the notes after them.", "quench_ps": 13.8, "partly_crystallised": false, "strongest_bragg_peak_of_the_cations": 0.245, "barriers_ev": {"electrons": 0.434, "holes": -1.143}, "r2scan_gap_at_one_k_point_ev": 0.725, "largest_force_left_ev_angstrom": 0.902, "structure_from_learned_potential": {"lattice_angstrom": [[9.567, 5.524, 0.0], [-9.567, 5.524, 0.0], [0.0, 0.0, 48.122]], "sites_fractional": [["Ga", 0.9901, 0.482, 0.5826], ["Ga", 0.163, 0.8333, 0.5823], ["Ga", 0.9953, 0.0056, 0.5837], ["Ga", 0.1741, 0.3381, 0.5812], ["Ga", 0.3316, 0.6707, 0.5853], ["Ga", 0.3276, 0.1652, 0.5812], ["Ga", 0.4998, 0.5027, 0.5829], ["Ga", 0.6635, 0.8361, 0.5842], ["Ga", 0.4989, 0.0036, 0.5827], ["Ga", 0.6636, 0.3346, 0.5828], ["Ga", 0.8303, 0.6674, 0.5824], ["Ga", 0.841, 0.1849, 0.5824], ["N", 0.1579, 0.6604, 0.5719], ["N", 0.3305, 0.9993, 0.5695], ["N", 0.1626, 0.1662, 0.569], ["N", 0.3377, 0.5085, 0.5701], ["N", 0.4959, 0.8356, 0.5702], ["N", 0.4971, 0.3337, 0.5702], ["N", 0.6654, 0.6687, 0.5697], ["N", 0.8307, 0.0086, 0.5711], ["N", 0.6665, 0.1693, 0.5698], ["N", 0.833, 0.5008, 0.5701], ["N", 0.9969, 0.8376, 0.5707], ["N", 0.0105, 0.3349, 0.5664], ["Ga", 0.1658, 0.6651, 0.5298], ["Ga", 0.3334, 0.9998, 0.5287], ["Ga", 0.1654, 0.1663, 0.5285], ["Ga", 0.3342, 0.5018, 0.5291], ["Ga", 0.4994, 0.8332, 0.5295], ["Ga", 0.5001, 0.3338, 0.529], ["Ga", 0.6663, 0.6671, 0.5291], ["Ga", 0.8329, 0.0012, 0.5296], ["Ga", 0.6667, 0.1666, 0.529], ["Ga", 0.8336, 0.5003, 0.529], ["Ga", 0.9995, 0.8342, 0.5293], ["Ga", 0.0013, 0.3333, 0.5273], ["N", 0.0, 0.5, 0.5158], ["N", 0.1667, 0.8333, 0.5158], ["N", 0.0, 0.0, 0.5158], ["N", 0.1667, 0.3333, 0.5158], ["N", 0.3333, 0.6667, 0.5158], ["N", 0.3333, 0.1667, 0.5158], ["N", 0.5, 0.5, 0.5158], ["N", 0.6667, 0.8333, 0.5158], ["N", 0.5, 0.0, 0.5158], ["N", 0.6667, 0.3333, 0.5158], ["N", 0.8333, 0.6667, 0.5158], ["N", 0.8333, 0.1667, 0.5158], ["Ga", 0.0, 0.5, 0.4751], ["Ga", 0.1667, 0.8333, 0.4751], ["Ga", 0.0, 0.0, 0.4751], ["Ga", 0.1667, 0.3333, 0.4751], ["Ga", 0.3333, 0.6667, 0.4751], ["Ga", 0.3333, 0.1667, 0.4751], ["Ga", 0.5, 0.5, 0.4751], ["Ga", 0.6667, 0.8333, 0.4751], ["Ga", 0.5, 0.0, 0.4751], ["Ga", 0.6667, 0.3333, 0.4751], ["Ga", 0.8333, 0.6667, 0.4751], ["Ga", 0.8333, 0.1667, 0.4751], ["N", 0.1667, 0.6667, 0.4618], ["N", 0.3333, 1.0, 0.4618], ["N", 0.1667, 0.1667, 0.4618], ["N", 0.3333, 0.5, 0.4618], ["N", 0.5, 0.8333, 0.4618], ["N", 0.5, 0.3333, 0.4618], ["N", 0.6667, 0.6667, 0.4618], ["N", 0.8333, 1.0, 0.4618], ["N", 0.6667, 0.1667, 0.4618], ["N", 0.8333, 0.5, 0.4618], ["N", 0.0, 0.8333, 0.4618], ["N", 1.0, 0.3333, 0.4618], ["Ga", 0.1667, 0.6667, 0.4211], ["Ga", 0.3333, 1.0, 0.4211], ["Ga", 0.1667, 0.1667, 0.4211], ["Ga", 0.3333, 0.5, 0.4211], ["Ga", 0.5, 0.8333, 0.4211], ["Ga", 0.5, 0.3333, 0.4211], ["Ga", 0.6667, 0.6667, 0.4211], ["Ga", 0.8333, 1.0, 0.4211], ["Ga", 0.6667, 0.1667, 0.4211], ["Ga", 0.8333, 0.5, 0.4211], ["Ga", 0.0, 0.8333, 0.4211], ["Ga", 1.0, 0.3333, 0.4211], ["N", 0.0, 0.5, 0.4078], ["N", 0.1667, 0.8333, 0.4078], ["N", 0.0, 0.0, 0.4078], ["N", 0.1667, 0.3333, 0.4078], ["N", 0.3333, 0.6667, 0.4078], ["N", 0.3333, 0.1667, 0.4078], ["N", 0.5, 0.5, 0.4078], ["N", 0.6667, 0.8333, 0.4078], ["N", 0.5, 0.0, 0.4078], ["N", 0.6667, 0.3333, 0.4078], ["N", 0.8333, 0.6667, 0.4078], ["N", 0.8333, 0.1667, 0.4078], ["Ga", 0.0, 0.5, 0.3672], ["Ga", 0.1667, 0.8333, 0.3672], ["Ga", 0.0, 0.0, 0.3672], ["Ga", 0.1667, 0.3333, 0.3672], ["Ga", 0.3333, 0.6667, 0.3672], ["Ga", 0.3333, 0.1667, 0.3672], ["Ga", 0.5, 0.5, 0.3672], ["Ga", 0.6667, 0.8333, 0.3672], ["Ga", 0.5, 0.0, 0.3672], ["Ga", 0.6667, 0.3333, 0.3672], ["Ga", 0.8333, 0.6667, 0.3672], ["Ga", 0.8333, 0.1667, 0.3672], ["N", 0.1667, 0.6667, 0.3539], ["N", 0.3333, 1.0, 0.3539], ["N", 0.1667, 0.1667, 0.3539], ["N", 0.3333, 0.5, 0.3539], ["N", 0.5, 0.8333, 0.3539], ["N", 0.5, 0.3333, 0.3539], ["N", 0.6667, 0.6667, 0.3539], ["N", 0.8333, 1.0, 0.3539], ["N", 0.6667, 0.1667, 0.3539], ["N", 0.8333, 0.5, 0.3539], ["N", 0.0, 0.8333, 0.3539], ["N", 1.0, 0.3333, 0.3539], ["H", 0.3333, 1.0, 0.3327], ["H", 0.1667, 0.1667, 0.3327], ["H", 0.3333, 0.5, 0.3327], ["H", 0.5, 0.8333, 0.3327], ["H", 0.6667, 0.6667, 0.3327], ["H", 0.6667, 0.1667, 0.3327], ["H", 0.8333, 0.5, 0.3327], ["H", 0.0, 0.8333, 0.3327], ["H", 1.0, 0.3333, 0.3327], ["Ga", 0.0028, 0.4988, 0.9979], ["Ga", 0.1645, 0.831, 0.0022], ["Ga", 0.9973, 0.9916, 0.0033], ["Ga", 0.1661, 0.3298, 0.998], ["Ga", 0.331, 0.6638, 0.9974], ["Ga", 0.3303, 0.1619, 0.0002], ["Ga", 0.4988, 0.4967, 0.9997], ["Ga", 0.6654, 0.8314, 0.9986], ["Ga", 0.4959, 0.9966, 0.0033], ["Ga", 0.6647, 0.3275, 0.9994], ["Ga", 0.8342, 0.6637, 0.9987], ["Ga", 0.8349, 0.1622, 0.0008], ["N", 0.1669, 0.662, 0.0134], ["N", 0.3301, 0.9977, 0.0154], ["N", 0.1639, 0.1632, 0.0141], ["N", 0.3325, 0.498, 0.0123], ["N", 0.4993, 0.8283, 0.013], ["N", 0.5013, 0.3326, 0.0135], ["N", 0.6657, 0.665, 0.0121], ["N", 0.8283, 0.9926, 0.0143], ["N", 0.6666, 0.1631, 0.0141], ["N", 0.833, 0.496, 0.012], ["N", 0.9942, 0.8251, 0.0155], ["N", 0.0015, 0.3324, 0.0133], ["Ga", 0.1668, 0.6651, 0.0534], ["Ga", 0.3324, 0.0001, 0.0548], ["Ga", 0.1669, 0.1672, 0.0539], ["Ga", 0.3328, 0.4997, 0.0529], ["Ga", 0.4998, 0.8315, 0.0535], ["Ga", 0.5005, 0.3335, 0.0536], ["Ga", 0.667, 0.6668, 0.0531], ["Ga", 0.8319, 0.9988, 0.0542], ["Ga", 0.6673, 0.1669, 0.0541], ["Ga", 0.8339, 0.4997, 0.0528], ["Ga", 0.9989, 0.8318, 0.0548], ["Ga", 0.0011, 0.3339, 0.0532], ["N", 0.0, 0.5, 0.0673], ["N", 0.1667, 0.8333, 0.0673], ["N", 0.0, 0.0, 0.0673], ["N", 0.1667, 0.3333, 0.0673], ["N", 0.3333, 0.6667, 0.0673], ["N", 0.3333, 0.1667, 0.0673], ["N", 0.5, 0.5, 0.0673], ["N", 0.6667, 0.8333, 0.0673], ["N", 0.5, 0.0, 0.0673], ["N", 0.6667, 0.3333, 0.0673], ["N", 0.8333, 0.6667, 0.0673], ["N", 0.8333, 0.1667, 0.0673], ["Ga", 0.0, 0.5, 0.1079], ["Ga", 0.1667, 0.8333, 0.1079], ["Ga", 0.0, 0.0, 0.1079], ["Ga", 0.1667, 0.3333, 0.1079], ["Ga", 0.3333, 0.6667, 0.1079], ["Ga", 0.3333, 0.1667, 0.1079], ["Ga", 0.5, 0.5, 0.1079], ["Ga", 0.6667, 0.8333, 0.1079], ["Ga", 0.5, 0.0, 0.1079], ["Ga", 0.6667, 0.3333, 0.1079], ["Ga", 0.8333, 0.6667, 0.1079], ["Ga", 0.8333, 0.1667, 0.1079], ["N", 0.1667, 0.6667, 0.1212], ["N", 0.3333, 1.0, 0.1212], ["N", 0.1667, 0.1667, 0.1212], ["N", 0.3333, 0.5, 0.1212], ["N", 0.5, 0.8333, 0.1212], ["N", 0.5, 0.3333, 0.1212], ["N", 0.6667, 0.6667, 0.1212], ["N", 0.8333, 1.0, 0.1212], ["N", 0.6667, 0.1667, 0.1212], ["N", 0.8333, 0.5, 0.1212], ["N", 0.0, 0.8333, 0.1212], ["N", 1.0, 0.3333, 0.1212], ["Ga", 0.1667, 0.6667, 0.1619], ["Ga", 0.3333, 1.0, 0.1619], ["Ga", 0.1667, 0.1667, 0.1619], ["Ga", 0.3333, 0.5, 0.1619], ["Ga", 0.5, 0.8333, 0.1619], ["Ga", 0.5, 0.3333, 0.1619], ["Ga", 0.6667, 0.6667, 0.1619], ["Ga", 0.8333, 1.0, 0.1619], ["Ga", 0.6667, 0.1667, 0.1619], ["Ga", 0.8333, 0.5, 0.1619], ["Ga", 0.0, 0.8333, 0.1619], ["Ga", 1.0, 0.3333, 0.1619], ["N", 0.0, 0.5, 0.1752], ["N", 0.1667, 0.8333, 0.1752], ["N", 0.0, 0.0, 0.1752], ["N", 0.1667, 0.3333, 0.1752], ["N", 0.3333, 0.6667, 0.1752], ["N", 0.3333, 0.1667, 0.1752], ["N", 0.5, 0.5, 0.1752], ["N", 0.6667, 0.8333, 0.1752], ["N", 0.5, 0.0, 0.1752], ["N", 0.6667, 0.3333, 0.1752], ["N", 0.8333, 0.6667, 0.1752], ["N", 0.8333, 0.1667, 0.1752], ["Ga", 0.0, 0.5, 0.2159], ["Ga", 0.1667, 0.8333, 0.2159], ["Ga", 0.0, 0.0, 0.2159], ["Ga", 0.1667, 0.3333, 0.2159], ["Ga", 0.3333, 0.6667, 0.2159], ["Ga", 0.3333, 0.1667, 0.2159], ["Ga", 0.5, 0.5, 0.2159], ["Ga", 0.6667, 0.8333, 0.2159], ["Ga", 0.5, 0.0, 0.2159], ["Ga", 0.6667, 0.3333, 0.2159], ["Ga", 0.8333, 0.6667, 0.2159], ["Ga", 0.8333, 0.1667, 0.2159], ["N", 0.1667, 0.6667, 0.2292], ["N", 0.3333, 1.0, 0.2292], ["N", 0.1667, 0.1667, 0.2292], ["N", 0.3333, 0.5, 0.2292], ["N", 0.5, 0.8333, 0.2292], ["N", 0.5, 0.3333, 0.2292], ["N", 0.6667, 0.6667, 0.2292], ["N", 0.8333, 1.0, 0.2292], ["N", 0.6667, 0.1667, 0.2292], ["N", 0.8333, 0.5, 0.2292], ["N", 0.0, 0.8333, 0.2292], ["N", 1.0, 0.3333, 0.2292], ["H", 0.3333, 1.0, 0.2504], ["H", 0.1667, 0.1667, 0.2504], ["H", 0.3333, 0.5, 0.2504], ["H", 0.5, 0.8333, 0.2504], ["H", 0.6667, 0.6667, 0.2504], ["H", 0.6667, 0.1667, 0.2504], ["H", 0.8333, 0.5, 0.2504], ["H", 0.0, 0.8333, 0.2504], ["H", 1.0, 0.3333, 0.2504], ["O", 0.9647, 0.5689, 0.7969], ["Sn", 0.3209, 0.0127, 0.644], ["Sn", 0.6513, 0.6633, 0.6442], ["O", 0.8217, 0.7832, 0.6721], ["Sn", 0.5345, 0.8818, 0.6457], ["Sn", 0.3828, 0.0299, 0.8446], ["O", 0.3485, 0.8635, 0.6663], ["N", 0.7298, 0.6863, 0.8387], ["O", 0.9403, 0.9646, 0.7191], ["B", 0.826, 0.8588, 0.8923], ["Sn", 0.0289, 0.8532, 0.9383], ["O", 0.2652, 0.6744, 0.8074], ["O", 0.3318, 0.6763, 0.9594], ["O", 0.8036, 0.3193, 0.6595], ["O", 0.706, 0.0286, 0.7454], ["O", 0.3396, 0.974, 0.8029], ["O", 0.9571, 0.21, 0.6952], ["O", 0.6841, 0.3356, 0.6209], ["O", 0.1228, 0.8012, 0.9664], ["Sn", 0.0039, 0.1387, 0.9441], ["Sn", 0.3381, 0.3224, 0.9401], ["O", 0.4314, 0.7046, 0.8556], ["Sn", 0.9353, 0.7805, 0.8467], ["Sn", 0.9848, 0.8041, 0.646], ["O", 0.496, 0.303, 0.9175], ["O", 0.2187, 0.3309, 0.7306], ["N", 0.6557, 0.8272, 0.6226], ["O", 0.0644, 0.4489, 0.8365], ["Sn", 0.5732, 0.6601, 0.8644], ["O", 0.9643, 0.175, 0.9048], ["Sn", 0.458, 0.6445, 0.7054], ["O", 0.9719, 0.6256, 0.8552], ["O", 0.5509, 0.224, 0.8653], ["N", 0.3361, 0.1636, 0.9622], ["Sn", 0.0891, 0.5695, 0.9243], ["N", 0.1572, 0.7265, 0.7605], ["Sn", 0.309, 0.665, 0.7655], ["O", 0.9667, 0.961, 0.9659], ["O", 0.4586, 0.9737, 0.966], ["O", 0.9875, 0.4734, 0.9599], ["Sn", 0.7527, 0.1194, 0.7082], ["O", 0.82, 0.6721, 0.6216], ["O", 0.6604, 0.0219, 0.6737], ["Sn", 0.9249, 0.5458, 0.7552], ["B", 0.3071, 0.3841, 0.7527], ["O", 0.556, 0.5594, 0.9022], ["O", 0.6126, 0.085, 0.9229], ["Sn", 0.0376, 0.259, 0.8115], ["O", 0.3191, 0.9932, 0.9113], ["O", 0.4998, 0.489, 0.6226], ["N", 0.1378, 0.4769, 0.6709], ["O", 0.6477, 0.4948, 0.6711], ["O", 0.7215, 0.43, 0.7639], ["O", 0.2702, 0.3003, 0.8992], ["O", 0.6551, 0.2913, 0.9615], ["Sn", 0.0349, 0.3047, 0.6462], ["Sn", 0.9774, 0.3271, 0.8768], ["O", 0.8188, 0.6631, 0.9603], ["Sn", 0.7902, 0.2581, 0.9396], ["O", 0.5058, 0.3393, 0.7071], ["O", 0.2805, 0.1226, 0.8629], ["O", 0.3098, 0.4818, 0.7716], ["O", 0.4543, 0.4446, 0.8493], ["B", 0.5429, 0.4669, 0.6932], ["Sn", 0.4652, 0.1272, 0.9385], ["O", 0.0212, 0.6646, 0.6639], ["N", 0.9298, 0.7067, 0.7329], ["O", 0.2956, 0.1535, 0.6194], ["B", 0.7941, 0.3283, 0.6315], ["Sn", 0.7986, 0.7584, 0.7148], ["N", 0.1553, 0.5107, 0.8898], ["O", 0.5993, 0.5814, 0.7136], ["O", 0.3308, 0.6962, 0.6239], ["Sn", 0.4407, 0.315, 0.8785], ["O", 0.4363, 0.2022, 0.6619], ["Sn", 0.632, 0.3024, 0.6774], ["N", 0.17, 0.3206, 0.9588], ["B", 0.6133, 0.8883, 0.7459], ["B", 0.6483, 0.1874, 0.8548], ["O", 0.631, 0.8043, 0.9574], ["Sn", 0.0344, 0.068, 0.6859], ["Sn", 0.3476, 0.3265, 0.6454], ["O", 0.1625, 0.848, 0.6215], ["O", 0.422, 0.4627, 0.68], ["Sn", 0.5624, 0.2914, 0.7431], ["N", 0.7975, 0.2789, 0.8538], ["O", 0.4013, 0.3394, 0.7603], ["O", 0.5293, 0.7227, 0.6689], ["O", 0.6967, 0.46, 0.8222], ["N", 0.1125, 0.7586, 0.9128], ["O", 0.0488, 0.8648, 0.8134], ["N", 0.9467, 0.9189, 0.8743], ["Sn", 0.8711, 0.4576, 0.8311], ["O", 0.0442, 0.2139, 0.8541], ["O", 0.5757, 0.5614, 0.8008], ["Sn", 0.1476, 0.8482, 0.7273], ["O", 0.3516, 0.7954, 0.9094], ["O", 0.219, 0.2613, 0.8112], ["O", 0.1026, 0.051, 0.9221], ["O", 0.6957, 0.8371, 0.8879], ["O", 0.5766, 0.0548, 0.8444], ["O", 0.9793, 0.412, 0.7394], ["Sn", 0.2317, 0.6333, 0.8533], ["Sn", 0.1179, 0.4228, 0.7123], ["N", 0.2863, 0.6248, 0.7221], ["N", 0.8365, 0.137, 0.9626], ["Sn", 0.4873, 0.8493, 0.9403], ["O", 0.1385, 0.9689, 0.6687], ["N", 0.9757, 0.9916, 0.6263], ["O", 0.1751, 0.2472, 0.6694], ["N", 0.9643, 0.0676, 0.6435], ["O", 0.1983, 0.3482, 0.62], ["O", 0.2384, 0.8233, 0.8485], ["O", 0.4861, 0.0113, 0.622], ["O", 0.5017, 0.4981, 0.9603], ["O", 0.8925, 0.3935, 0.9101], ["B", 0.6729, 0.5689, 0.8197], ["O", 0.6343, 0.8087, 0.7252], ["Sn", 0.1947, 0.6667, 0.6547], ["Sn", 0.4132, 0.3753, 0.804], ["Sn", 0.1543, 0.7737, 0.8022], ["O", 0.439, 0.1125, 0.7623], ["O", 0.8401, 0.8022, 0.9177], ["Sn", 0.6615, 0.6515, 0.9372], ["Sn", 0.1032, 0.1164, 0.8816], ["B", 0.4101, 0.1033, 0.7897], ["O", 0.5048, 0.8265, 0.7637], ["B", 0.2626, 0.8525, 0.9106], ["N", 0.9063, 0.3272, 0.6152], ["N", 0.6686, 0.2392, 0.7138], ["O", 0.4496, 0.21, 0.8088]]}, "structure_after_r2scan": {"lattice_angstrom": [[9.567, 5.524, 0.0], [-9.567, 5.524, 0.0], [0.0, 0.0, 48.122]], "sites_fractional": [["Ga", 0.9923, 0.4817, 0.5834], ["Ga", 0.1657, 0.834, 0.5824], ["Ga", 0.9974, 0.0037, 0.5835], ["Ga", 0.176, 0.338, 0.5816], ["Ga", 0.334, 0.6717, 0.5883], ["Ga", 0.3298, 0.1653, 0.5813], ["Ga", 0.502, 0.5032, 0.5834], ["Ga", 0.6651, 0.8342, 0.5845], ["Ga", 0.5013, 0.0031, 0.5827], ["Ga", 0.6648, 0.3341, 0.5825], ["Ga", 0.8332, 0.667, 0.5828], ["Ga", 0.8424, 0.1845, 0.5825], ["N", 0.1614, 0.6606, 0.5728], ["N", 0.3335, 0.0, 0.5692], ["N", 0.1644, 0.1656, 0.569], ["N", 0.3397, 0.51, 0.5707], ["N", 0.4969, 0.8338, 0.5707], ["N", 0.4986, 0.3343, 0.5699], ["N", 0.6681, 0.6679, 0.5698], ["N", 0.8324, 0.0076, 0.5711], ["N", 0.6684, 0.1692, 0.5695], ["N", 0.8353, 0.5004, 0.5701], ["N", 0.9986, 0.8364, 0.5702], ["N", 0.0124, 0.335, 0.5665], ["Ga", 0.1664, 0.6648, 0.5305], ["Ga", 0.3338, 0.0, 0.5288], ["Ga", 0.1655, 0.1664, 0.5287], ["Ga", 0.3345, 0.5026, 0.5298], ["Ga", 0.4989, 0.8326, 0.53], ["Ga", 0.5002, 0.334, 0.5291], ["Ga", 0.6667, 0.6669, 0.5293], ["Ga", 0.8331, 0.0013, 0.5298], ["Ga", 0.6668, 0.1665, 0.529], ["Ga", 0.8342, 0.5005, 0.5293], ["Ga", 0.9996, 0.834, 0.5293], ["Ga", 0.0017, 0.3335, 0.5275], ["N", 0.0, 0.5, 0.5158], ["N", 0.1667, 0.8333, 0.5158], ["N", 0.0, 0.0, 0.5158], ["N", 0.1667, 0.3333, 0.5158], ["N", 0.3333, 0.6667, 0.5158], ["N", 0.3333, 0.1667, 0.5158], ["N", 0.5, 0.5, 0.5158], ["N", 0.6667, 0.8333, 0.5158], ["N", 0.5, 0.0, 0.5158], ["N", 0.6667, 0.3333, 0.5158], ["N", 0.8333, 0.6667, 0.5158], ["N", 0.8333, 0.1667, 0.5158], ["Ga", 0.0, 0.5, 0.4751], ["Ga", 0.1667, 0.8333, 0.4751], ["Ga", 0.0, 0.0, 0.4751], ["Ga", 0.1667, 0.3333, 0.4751], ["Ga", 0.3333, 0.6667, 0.4751], ["Ga", 0.3333, 0.1667, 0.4751], ["Ga", 0.5, 0.5, 0.4751], ["Ga", 0.6667, 0.8333, 0.4751], ["Ga", 0.5, 0.0, 0.4751], ["Ga", 0.6667, 0.3333, 0.4751], ["Ga", 0.8333, 0.6667, 0.4751], ["Ga", 0.8333, 0.1667, 0.4751], ["N", 0.1667, 0.6667, 0.4618], ["N", 0.3333, 1.0, 0.4618], ["N", 0.1667, 0.1667, 0.4618], ["N", 0.3333, 0.5, 0.4618], ["N", 0.5, 0.8333, 0.4618], ["N", 0.5, 0.3333, 0.4618], ["N", 0.6667, 0.6667, 0.4618], ["N", 0.8333, 1.0, 0.4618], ["N", 0.6667, 0.1667, 0.4618], ["N", 0.8333, 0.5, 0.4618], ["N", 0.0, 0.8333, 0.4618], ["N", 1.0, 0.3333, 0.4618], ["Ga", 0.1667, 0.6667, 0.4211], ["Ga", 0.3333, 1.0, 0.4211], ["Ga", 0.1667, 0.1667, 0.4211], ["Ga", 0.3333, 0.5, 0.4211], ["Ga", 0.5, 0.8333, 0.4211], ["Ga", 0.5, 0.3333, 0.4211], ["Ga", 0.6667, 0.6667, 0.4211], ["Ga", 0.8333, 1.0, 0.4211], ["Ga", 0.6667, 0.1667, 0.4211], ["Ga", 0.8333, 0.5, 0.4211], ["Ga", 0.0, 0.8333, 0.4211], ["Ga", 1.0, 0.3333, 0.4211], ["N", 0.0, 0.5, 0.4078], ["N", 0.1667, 0.8333, 0.4078], ["N", 0.0, 0.0, 0.4078], ["N", 0.1667, 0.3333, 0.4078], ["N", 0.3333, 0.6667, 0.4078], ["N", 0.3333, 0.1667, 0.4078], ["N", 0.5, 0.5, 0.4078], ["N", 0.6667, 0.8333, 0.4078], ["N", 0.5, 0.0, 0.4078], ["N", 0.6667, 0.3333, 0.4078], ["N", 0.8333, 0.6667, 0.4078], ["N", 0.8333, 0.1667, 0.4078], ["Ga", 0.0, 0.5, 0.3672], ["Ga", 0.1667, 0.8333, 0.3672], ["Ga", 0.0, 0.0, 0.3672], ["Ga", 0.1667, 0.3333, 0.3672], ["Ga", 0.3333, 0.6667, 0.3672], ["Ga", 0.3333, 0.1667, 0.3672], ["Ga", 0.5, 0.5, 0.3672], ["Ga", 0.6667, 0.8333, 0.3672], ["Ga", 0.5, 0.0, 0.3672], ["Ga", 0.6667, 0.3333, 0.3672], ["Ga", 0.8333, 0.6667, 0.3672], ["Ga", 0.8333, 0.1667, 0.3672], ["N", 0.1667, 0.6667, 0.3539], ["N", 0.3333, 1.0, 0.3539], ["N", 0.1667, 0.1667, 0.3539], ["N", 0.3333, 0.5, 0.3539], ["N", 0.5, 0.8333, 0.3539], ["N", 0.5, 0.3333, 0.3539], ["N", 0.6667, 0.6667, 0.3539], ["N", 0.8333, 1.0, 0.3539], ["N", 0.6667, 0.1667, 0.3539], ["N", 0.8333, 0.5, 0.3539], ["N", 0.0, 0.8333, 0.3539], ["N", 1.0, 0.3333, 0.3539], ["H", 0.3333, 1.0, 0.3327], ["H", 0.1667, 0.1667, 0.3327], ["H", 0.3333, 0.5, 0.3327], ["H", 0.5, 0.8333, 0.3327], ["H", 0.6667, 0.6667, 0.3327], ["H", 0.6667, 0.1667, 0.3327], ["H", 0.8333, 0.5, 0.3327], ["H", 0.0, 0.8333, 0.3327], ["H", 1.0, 0.3333, 0.3327], ["Ga", 0.9995, 0.4962, 0.0008], ["Ga", 0.1592, 0.827, 0.0012], ["Ga", 0.998, 0.994, 0.0024], ["Ga", 0.1671, 0.3302, 0.9986], ["Ga", 0.3249, 0.6606, 0.9991], ["Ga", 0.3319, 0.1599, 0.9983], ["Ga", 0.4993, 0.4987, 0.9985], ["Ga", 0.6658, 0.8295, 0.9996], ["Ga", 0.4974, 0.9984, 0.001], ["Ga", 0.6649, 0.3312, 0.0008], ["Ga", 0.8328, 0.6627, 0.9984], ["Ga", 0.8332, 0.1638, 0.9998], ["N", 0.1646, 0.6628, 0.014], ["N", 0.3296, 0.9938, 0.0134], ["N", 0.167, 0.1627, 0.0134], ["N", 0.3336, 0.4995, 0.0123], ["N", 0.4977, 0.8285, 0.0116], ["N", 0.4979, 0.3324, 0.0128], ["N", 0.6651, 0.6643, 0.0122], ["N", 0.8287, 0.9945, 0.0134], ["N", 0.665, 0.163, 0.0137], ["N", 0.8326, 0.4979, 0.0132], ["N", 0.9934, 0.8268, 0.0147], ["N", 0.0012, 0.3303, 0.0137], ["Ga", 0.1665, 0.666, 0.0541], ["Ga", 0.3327, 0.9999, 0.0538], ["Ga", 0.1675, 0.1669, 0.0536], ["Ga", 0.3332, 0.4996, 0.0532], ["Ga", 0.4996, 0.8325, 0.0534], ["Ga", 0.4994, 0.3333, 0.0534], ["Ga", 0.6666, 0.6661, 0.0533], ["Ga", 0.8325, 0.9995, 0.054], ["Ga", 0.667, 0.1666, 0.0539], ["Ga", 0.8335, 0.5003, 0.0537], ["Ga", 0.9986, 0.8321, 0.0544], ["Ga", 0.0007, 0.333, 0.0538], ["N", 0.0, 0.5, 0.0673], ["N", 0.1667, 0.8333, 0.0673], ["N", 0.0, 0.0, 0.0673], ["N", 0.1667, 0.3333, 0.0673], ["N", 0.3333, 0.6667, 0.0673], ["N", 0.3333, 0.1667, 0.0673], ["N", 0.5, 0.5, 0.0673], ["N", 0.6667, 0.8333, 0.0673], ["N", 0.5, 0.0, 0.0673], ["N", 0.6667, 0.3333, 0.0673], ["N", 0.8333, 0.6667, 0.0673], ["N", 0.8333, 0.1667, 0.0673], ["Ga", 0.0, 0.5, 0.1079], ["Ga", 0.1667, 0.8333, 0.1079], ["Ga", 0.0, 0.0, 0.1079], ["Ga", 0.1667, 0.3333, 0.1079], ["Ga", 0.3333, 0.6667, 0.1079], ["Ga", 0.3333, 0.1667, 0.1079], ["Ga", 0.5, 0.5, 0.1079], ["Ga", 0.6667, 0.8333, 0.1079], ["Ga", 0.5, 0.0, 0.1079], ["Ga", 0.6667, 0.3333, 0.1079], ["Ga", 0.8333, 0.6667, 0.1079], ["Ga", 0.8333, 0.1667, 0.1079], ["N", 0.1667, 0.6667, 0.1212], ["N", 0.3333, 1.0, 0.1212], ["N", 0.1667, 0.1667, 0.1212], ["N", 0.3333, 0.5, 0.1212], ["N", 0.5, 0.8333, 0.1212], ["N", 0.5, 0.3333, 0.1212], ["N", 0.6667, 0.6667, 0.1212], ["N", 0.8333, 1.0, 0.1212], ["N", 0.6667, 0.1667, 0.1212], ["N", 0.8333, 0.5, 0.1212], ["N", 0.0, 0.8333, 0.1212], ["N", 1.0, 0.3333, 0.1212], ["Ga", 0.1667, 0.6667, 0.1619], ["Ga", 0.3333, 1.0, 0.1619], ["Ga", 0.1667, 0.1667, 0.1619], ["Ga", 0.3333, 0.5, 0.1619], ["Ga", 0.5, 0.8333, 0.1619], ["Ga", 0.5, 0.3333, 0.1619], ["Ga", 0.6667, 0.6667, 0.1619], ["Ga", 0.8333, 1.0, 0.1619], ["Ga", 0.6667, 0.1667, 0.1619], ["Ga", 0.8333, 0.5, 0.1619], ["Ga", 0.0, 0.8333, 0.1619], ["Ga", 1.0, 0.3333, 0.1619], ["N", 0.0, 0.5, 0.1752], ["N", 0.1667, 0.8333, 0.1752], ["N", 0.0, 0.0, 0.1752], ["N", 0.1667, 0.3333, 0.1752], ["N", 0.3333, 0.6667, 0.1752], ["N", 0.3333, 0.1667, 0.1752], ["N", 0.5, 0.5, 0.1752], ["N", 0.6667, 0.8333, 0.1752], ["N", 0.5, 0.0, 0.1752], ["N", 0.6667, 0.3333, 0.1752], ["N", 0.8333, 0.6667, 0.1752], ["N", 0.8333, 0.1667, 0.1752], ["Ga", 0.0, 0.5, 0.2159], ["Ga", 0.1667, 0.8333, 0.2159], ["Ga", 0.0, 0.0, 0.2159], ["Ga", 0.1667, 0.3333, 0.2159], ["Ga", 0.3333, 0.6667, 0.2159], ["Ga", 0.3333, 0.1667, 0.2159], ["Ga", 0.5, 0.5, 0.2159], ["Ga", 0.6667, 0.8333, 0.2159], ["Ga", 0.5, 0.0, 0.2159], ["Ga", 0.6667, 0.3333, 0.2159], ["Ga", 0.8333, 0.6667, 0.2159], ["Ga", 0.8333, 0.1667, 0.2159], ["N", 0.1667, 0.6667, 0.2292], ["N", 0.3333, 1.0, 0.2292], ["N", 0.1667, 0.1667, 0.2292], ["N", 0.3333, 0.5, 0.2292], ["N", 0.5, 0.8333, 0.2292], ["N", 0.5, 0.3333, 0.2292], ["N", 0.6667, 0.6667, 0.2292], ["N", 0.8333, 1.0, 0.2292], ["N", 0.6667, 0.1667, 0.2292], ["N", 0.8333, 0.5, 0.2292], ["N", 0.0, 0.8333, 0.2292], ["N", 1.0, 0.3333, 0.2292], ["H", 0.3333, 1.0, 0.2504], ["H", 0.1667, 0.1667, 0.2504], ["H", 0.3333, 0.5, 0.2504], ["H", 0.5, 0.8333, 0.2504], ["H", 0.6667, 0.6667, 0.2504], ["H", 0.6667, 0.1667, 0.2504], ["H", 0.8333, 0.5, 0.2504], ["H", 0.0, 0.8333, 0.2504], ["H", 1.0, 0.3333, 0.2504], ["O", 0.9982, 0.5886, 0.7992], ["Sn", 0.3283, 0.014, 0.6439], ["Sn", 0.6588, 0.664, 0.6456], ["O", 0.8324, 0.7781, 0.6726], ["Sn", 0.54, 0.879, 0.6465], ["Sn", 0.4051, 0.0565, 0.854], ["O", 0.3657, 0.8784, 0.6674], ["N", 0.7524, 0.7391, 0.8326], ["O", 0.9308, 0.9708, 0.7173], ["B", 0.8533, 0.8808, 0.8926], ["Sn", 0.0649, 0.8931, 0.9366], ["O", 0.2997, 0.6912, 0.8], ["O", 0.307, 0.6754, 0.9598], ["O", 0.8047, 0.3221, 0.6592], ["O", 0.7381, 0.036, 0.7441], ["O", 0.3726, 0.0107, 0.8101], ["O", 0.9645, 0.2114, 0.6948], ["O", 0.6846, 0.3346, 0.6202], ["O", 0.1045, 0.7861, 0.9652], ["Sn", 0.0048, 0.1555, 0.944], ["Sn", 0.3365, 0.3193, 0.9403], ["O", 0.4516, 0.7263, 0.8535], ["Sn", 0.9549, 0.828, 0.8434], ["Sn", 0.9943, 0.7959, 0.6471], ["O", 0.5057, 0.3279, 0.918], ["O", 0.2225, 0.335, 0.7314], ["N", 0.6582, 0.8225, 0.6228], ["O", 0.1004, 0.5172, 0.8437], ["Sn", 0.6039, 0.6956, 0.8615], ["O", 0.981, 0.2063, 0.9045], ["Sn", 0.4623, 0.6404, 0.7087], ["O", 0.9718, 0.6721, 0.859], ["O", 0.5801, 0.2809, 0.8638], ["N", 0.3401, 0.1517, 0.9594], ["Sn", 0.1111, 0.6101, 0.9315], ["N", 0.1708, 0.766, 0.7609], ["Sn", 0.3157, 0.6988, 0.7589], ["O", 0.9793, 0.9762, 0.9641], ["O", 0.4893, 0.989, 0.9615], ["O", 0.9942, 0.4815, 0.9626], ["Sn", 0.7632, 0.1219, 0.7072], ["O", 0.8273, 0.6736, 0.6217], ["O", 0.6792, 0.0289, 0.6715], ["Sn", 0.9493, 0.5761, 0.758], ["B", 0.3333, 0.4077, 0.7493], ["O", 0.5867, 0.5783, 0.8976], ["O", 0.66, 0.1713, 0.9164], ["Sn", 0.0719, 0.3426, 0.8146], ["O", 0.3696, 0.0287, 0.9007], ["O", 0.5048, 0.4917, 0.6227], ["N", 0.1351, 0.4625, 0.6707], ["O", 0.65, 0.4915, 0.6705], ["O", 0.7436, 0.4516, 0.7602], ["O", 0.2897, 0.3369, 0.8991], ["O", 0.6649, 0.3127, 0.9628], ["Sn", 0.0326, 0.2992, 0.646], ["Sn", 0.001, 0.3716, 0.8808], ["O", 0.8117, 0.6494, 0.9604], ["Sn", 0.817, 0.3048, 0.941], ["O", 0.5145, 0.3397, 0.7076], ["O", 0.3017, 0.1653, 0.8615], ["O", 0.3795, 0.5502, 0.7545], ["O", 0.4791, 0.4786, 0.8469], ["B", 0.5483, 0.466, 0.6932], ["Sn", 0.4993, 0.1582, 0.9363], ["O", 0.0403, 0.6596, 0.6616], ["N", 0.9406, 0.7306, 0.7351], ["O", 0.3053, 0.1591, 0.6193], ["B", 0.7937, 0.3273, 0.6311], ["Sn", 0.8003, 0.7617, 0.7158], ["N", 0.1837, 0.5389, 0.8991], ["O", 0.6079, 0.5817, 0.7128], ["O", 0.3371, 0.7, 0.6271], ["Sn", 0.4649, 0.3609, 0.8792], ["O", 0.4439, 0.2021, 0.6616], ["Sn", 0.6347, 0.299, 0.6787], ["N", 0.1761, 0.3259, 0.9596], ["B", 0.6273, 0.9038, 0.7439], ["B", 0.6746, 0.2323, 0.8591], ["O", 0.6314, 0.7968, 0.9558], ["Sn", 0.0463, 0.067, 0.6861], ["Sn", 0.354, 0.3287, 0.6458], ["O", 0.167, 0.8648, 0.6203], ["O", 0.426, 0.4612, 0.6805], ["Sn", 0.575, 0.2996, 0.7447], ["N", 0.8253, 0.3233, 0.8558], ["O", 0.4187, 0.3591, 0.7596], ["O", 0.542, 0.7264, 0.6714], ["O", 0.7332, 0.5134, 0.8178], ["N", 0.1617, 0.8041, 0.9138], ["O", 0.0808, 0.884, 0.8114], ["N", 0.9729, 0.9561, 0.8742], ["Sn", 0.8924, 0.5056, 0.8352], ["O", 0.0841, 0.2753, 0.8548], ["O", 0.5967, 0.5951, 0.7963], ["Sn", 0.1409, 0.9073, 0.738], ["O", 0.395, 0.8293, 0.9064], ["O", 0.2485, 0.3549, 0.8016], ["O", 0.1257, 0.0872, 0.921], ["O", 0.7215, 0.8553, 0.888], ["O", 0.6013, 0.0915, 0.8531], ["O", 0.0053, 0.4463, 0.74], ["Sn", 0.2658, 0.6691, 0.8665], ["Sn", 0.1224, 0.4239, 0.7121], ["N", 0.2831, 0.6476, 0.7112], ["N", 0.837, 0.1541, 0.961], ["Sn", 0.4787, 0.8271, 0.9423], ["O", 0.1456, 0.9649, 0.6696], ["N", 0.9789, 0.9871, 0.6261], ["O", 0.1817, 0.2421, 0.6689], ["N", 0.9705, 0.064, 0.6431], ["O", 0.1991, 0.3461, 0.6198], ["O", 0.2676, 0.8399, 0.8501], ["O", 0.4915, 0.0095, 0.6215], ["O", 0.4988, 0.5046, 0.9587], ["O", 0.9192, 0.4493, 0.9122], ["B", 0.7001, 0.616, 0.815], ["O", 0.6404, 0.8049, 0.7273], ["Sn", 0.2226, 0.6685, 0.6653], ["Sn", 0.4418, 0.4088, 0.8046], ["Sn", 0.1981, 0.796, 0.8063], ["O", 0.4602, 0.1264, 0.7664], ["O", 0.8674, 0.8145, 0.9167], ["Sn", 0.6742, 0.6514, 0.9355], ["Sn", 0.1241, 0.1572, 0.8808], ["B", 0.4361, 0.1318, 0.7941], ["O", 0.5032, 0.8665, 0.7552], ["B", 0.3047, 0.8889, 0.9075], ["N", 0.9051, 0.3228, 0.6149], ["N", 0.6702, 0.2321, 0.7144], ["O", 0.4762, 0.251, 0.8089]]}, "definitions": "The barrier for holes is the channel's valence edge less the insulator's, and that for electrons is the insulator's conduction edge less the channel's. By our own rule, the glass's valence edge passes over one filled level for every 20 anions, which in oxides usually puts it 0.2 to 0.7 eV under the highest, and with nitrogen can put it further. Its conduction edge passes over up to as many empty levels that are spread over fewer than ten atoms.", "notes_on_the_results": {"known_limit": "Against 12 measured cases on GaN and SiC, ten of this method's conduction edges were within about 0.8 eV, as often high as low. MgO's was about 3 eV too low, and that of an oxide of Al and Ti 1.5 eV too high. So a change in the barrier for electrons between insulators was no better than predicting none. "}, "run_times": ["r²SCAN and HSE06 on the channel's crystal (4 atoms): 11 s on 16 vCPUs (Intel Xeon).", "melt, quench and vibrations of the glass with PET-MAD, 6 runs (109 atoms): 1,621 to 2,051 s each on 4 vCPUs (Intel Xeon).", "r²SCAN relaxation of the glass in the DFT code, 6 runs (109 atoms): 328 to 994 s each on 16 vCPUs (AMD EPYC).", "levels of the glass in the DFT code, once with HSE06 and twice with dielectric-dependent PBE0, 5 runs (109 atoms): 245 to 490 s each on 16 vCPUs (AMD EPYC, Intel Xeon).", "melt and quench of the insulator on the channel with PET-MAD, 10 runs (299 atoms): 1,673 to 3,297 s each on 16 vCPUs (AMD EPYC).", "r²SCAN relaxation of the stack in the DFT code, 10 runs (389 atoms): 544 to 1,354 s each on 16 vCPUs (AMD EPYC)."]}